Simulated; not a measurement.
{"formula": "LaSbO", "space_group": "I4/mmm", "property": "electric field gradients and quadrupole couplings", "method": {"name": "r²SCAN", "program": "dft", "known_error": "In our tests on 74 crystals, 83 quadrupole couplings of various elements lay typically 10% from the measured ones, and within 25% four times in five, though small ones can be far off."}, "notes": ["The gradients are for atoms at rest. Vzz is the tensor's principal value of largest size. A coupling is the size of eQVzz/h, for the isotope's tabulated quadrupole moment Q (Stone, IAEA, INDC(NDS)-0833, 2021).", "Spin–orbit coupling is left out, which can move the gradients at and beside Sb. In our tests it moved some heavy elements' by next to nothing, and Bi's in Bi₂Se₃ by over half."], "caution": "Some of these results are doubtful; see the notes after them.", "structure": {"cell": {"a": 4.296, "c": 15.707}, "sites": [["La", "4e", 0, 0, 0.1776], ["Sb", "4c", 0, 0.5, 0], ["O", "4d", 0, 0.5, 0.25]], "relaxed_in": "r²SCAN", "starting_structure": "a calculated one from the Open Quantum Materials Database"}, "values": {"sites": {"La": {"Vzz_1e21_V_per_m2": 7.66, "asymmetry": 0.0, "isotope": "139La", "quadrupole_coupling_size_MHz": 38.2, "highest_NQR_line_MHz": 8.18}, "Sb": {"Vzz_1e21_V_per_m2": -42.0, "asymmetry": 0.17, "Vzz_axis": "along c", "isotope": "121Sb", "quadrupole_coupling_size_MHz": 552, "highest_NQR_line_MHz": 165}, "O": {"Vzz_1e21_V_per_m2": 0.06, "asymmetry": 0.0, "isotope": "17O", "quadrupole_coupling_size_MHz": 0.037, "highest_NQR_line_MHz": 0.011}}}, "ground_state": {"method": "r²SCAN", "program": "dft", "energy_above_hull_meV_per_atom": 17, "magnetic_order": "none"}, "notes_on_the_results": {"notes": ["By Löwdin's projections, Sb's p orbital along the axis of Vzz holds 1.48 electrons, and the two across it 1.01 each on average. These counts move charge from anions to cations, so they compare only between sites with like neighbours, and to about 0.03 electron. In our tests such counts followed large changes of a gradient, but not always those of about 10%.", "At La and O, a coarser mesh of k-points may change the gradient by up to a quarter, or by 0.04 × 10²¹ V/m² where it is small.", "The remaining notes are on the crystal's structure and ground state.", "Another structure of this formula, one from Alexandria in space group C2/m, lies 8 meV per atom below the crystal."]}, "run_times": {"this_property": ["r²SCAN single point with electric field gradients (6 atoms, 3,087 k-points): 18 s on 16 vCPUs (Intel Xeon).", "r²SCAN single point with electric field gradients (6 atoms, 1,600 k-points): 23 s on 4 vCPUs (Intel Xeon).", "r²SCAN single point (6 atoms, 576 k-points): 20 s on 4 vCPUs (Intel Xeon).", "Together these used 7.7 vCPU-minutes."]}}